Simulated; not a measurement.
{"formula": "Pb3Ga3Ge2SbO14", "space_group": "P321", "property": "band gap under pressure", "method": {"name": "r²SCAN, from cells of slightly less and more volume with the shape and atoms relaxed, at 0 K", "program": "dft", "known_error": "In our tests of r²SCAN on nine mostly stiff crystals without moments, the gap's dE/d ln V was on average 1.0 eV from the measured one and its dE/dP 7 meV per GPa, though a soft crystal's error per GPa can be many times that."}, "notes": ["The slopes leave out spin–orbit coupling, which can change them.", "The remaining notes are on the crystal's structure and ground state.", "The gap in r²SCAN is typically 20 to 30% too narrow, by our tests.", "With spin–orbit coupling a gap in r²SCAN is usually too narrow, so it needn't be nearer the real one than the gap without."], "caution": "Some of these results are doubtful; see the notes after them.", "structure": {"cell": {"a": 8.465, "c": 5.126}, "sites": [["Pb", "3e", 0.4207, 0, 0], ["Ga", "3f", 0.7523, 0, 0.5], ["Ge", "2d", "1/3", "2/3", 0.4758], ["Sb", "1a", 0, 0, 0], ["O", "2d", "1/3", "2/3", 0.8114], ["O", "6g", 0.0903, 0.2164, 0.7692], ["O", "6g", 0.1655, 0.7041, 0.3308]], "relaxed_in": "r²SCAN", "starting_structure": "a calculated one from the Materials Cloud three-dimensional crystals database, as copied in the data set Massive Atomic Diversity"}, "values": {"gap_slope_with_pressure_meV_per_GPa": -1.8, "gap_slope_with_log_volume_eV": 0.19, "least_direct_gap_slope_with_log_volume_eV": null, "hydrostatic_bulk_modulus_GPa": 107}, "ground_state": {"method": "r²SCAN", "program": "dft", "energy_above_hull_meV_per_atom": 0, "band_gap_eV": 3.09, "band_gap_with_spin_orbit_eV": 2.86, "magnetic_order": "none"}, "notes_on_the_results": {"notes": ["With 2% less and more volume (steps of 0.02 in ln V), and the shape and atoms relaxed, the pressure changes by +2.24 and −2.04 GPa, which is a bulk modulus of 107 GPa. Each 1% of volume changes a by 0.38% and c by 0.24%.", "The r²SCAN gap changes by −8 meV when squeezed and by 0 meV when stretched, so dE/d ln V is 0.19 eV and dE/dP is −1.8 meV per GPa. The two sides differ, so that slope is rough.", "The least direct gap changes by +7 meV when squeezed and by −18 meV when stretched. Those make no single slope. The squeezed side alone gives a dE/d ln V of −0.37 eV and the stretched side −0.88, and neither counts as a result.", "Its elastic constants give a hydrostatic bulk modulus of 97.5 GPa instead, so the modulus and any slopes are rough.", "A slope of under 1 eV in the volume is within the method's error, so even its sign is unsure."]}, "run_times": {"this_property": ["r²SCAN relaxation in a fixed cell, 5 runs (23 atoms, 180 k-points): from 17 s (1 step) to 35 s (6 steps) on 16 vCPUs (AMD EPYC), summing to 2.1 min.", "r²SCAN single point with band energies, 3 runs (23 atoms, 36 k-points, bands at 17 k-points): 22 to 27 s each on 4 vCPUs (AMD EPYC), summing to 73 s.", "Together these used 39 vCPU-minutes."]}}